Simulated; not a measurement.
{"series": "Competing phases: rutile TiO₂ with n times 1 Y for Ti and 1 F for O, in the lowest arrangement found, stress-free", "what_changes": "the share", "about": "These values are gathered from the members' own records, and the series may have further members that aren't given here. A pair of members is compared in the methods that have both. The methods disagree on it if two put it in opposite orders, each by more than any stated margin, and it's otherwise too close to tell if one is within that margin. Signs are counted likewise. A percentage is null where the mean size is within the margin. Agreement between methods doesn't show that they're right.", "quantities": [{"quantity": "the anatase phase's energy over the rutile one's, in meV per formula unit", "methods_and_checks": [{"for": ["n = 0"], "about": "DFT in VASP at 0 K, in small ordered cells, from structures that the learned potential PET-MAD proposed. Each functional has its own relaxations, but for HSE06, which is on the r²SCAN+rVV10 structures. Of the checks against measurements that bear on such cells, r²SCAN+rVV10 passed none and missed 1, as the members' records say. Every method here puts undoped anatase, brookite and α-PbO₂-type TiO₂ below rutile, though all three are measured to lie above it."}, {"for": ["n = 1 in 16 formula units, Ti₁₅YO₃₁F", "n = 1 in 8 formula units, Ti₇YO₁₅F", "n = 2 in 8 formula units, Ti₆Y₂O₁₄F₂"], "about": "DFT in VASP at 0 K, in small ordered cells, from structures that the learned potential PET-MAD proposed. Each functional has its own relaxations, but for HSE06, which is on the r²SCAN+rVV10 structures. Of the checks against measurements that bear on such cells, r²SCAN+rVV10 passed none and missed 1, as the members' records say. A doped cell is one arrangement in one shape of cell, either of which can decide the sign of a change. Every method here puts undoped anatase, brookite and α-PbO₂-type TiO₂ below rutile, though all three are measured to lie above it."}], "members": [{"member": "n = 0", "r²SCAN+rVV10": -4.3, "PBEsol": -62.8, "LDA": -34.6, "HSE06": -91.3}, {"member": "n = 1 in 16 formula units, Ti₁₅YO₃₁F", "r²SCAN+rVV10": -3.2, "PBEsol": -63.1, "LDA": -32.3, "HSE06": -96.6}, {"member": "n = 1 in 8 formula units, Ti₇YO₁₅F", "r²SCAN+rVV10": -27.2, "PBEsol": -78.0, "LDA": -58.0, "HSE06": -109.9}, {"member": "n = 2 in 8 formula units, Ti₆Y₂O₁₄F₂", "note": "As the cell repeats, its added Y atoms form endless sheets of sites under 4.7 Å apart, with the arrangement that is lowest in r²SCAN+rVV10 and the LDA. The rutile cell ends in another form in PBEsol than in r²SCAN+rVV10 and the LDA, so their values are for different structures, in which some distances differ by about 1.8 Å or more, even at one volume. The rutile cell is partly rebuilt, since in PBEsol its framework has 2 bonds that the ideal phase lacks. The anatase cell is partly rebuilt, since its framework has 2 bonds that the ideal phase lacks.", "r²SCAN+rVV10": -107.3, "PBEsol": -118.8, "LDA": -125.9, "HSE06": -145.6}], "agreement": {"margin": 1.5, "all methods": {"on_each_member's_sign": {"agree": 4, "disagree": 0}, "on_each_pair's_order": {"agree": 5, "disagree": 1}}, "PBEsol against r²SCAN+rVV10": {"on_each_member's_sign": {"agree": 4, "disagree": 0}, "on_each_pair's_order": {"agree": 5, "disagree": 0, "too_close_to_tell": 1}, "mean_difference": -45.2, "mean_absolute_difference_as_percent_of_the_mean_size": 127.3, "mean_absolute_difference_in_changes_between_members_as_percent_of_their_mean_size": 45.6}, "LDA against r²SCAN+rVV10": {"on_each_member's_sign": {"agree": 4, "disagree": 0}, "on_each_pair's_order": {"agree": 5, "disagree": 0, "too_close_to_tell": 1}, "mean_difference": -27.2, "mean_absolute_difference_as_percent_of_the_mean_size": 76.6, "mean_absolute_difference_in_changes_between_members_as_percent_of_their_mean_size": 11.3}, "HSE06 against r²SCAN+rVV10": {"on_each_member's_sign": {"agree": 4, "disagree": 0}, "on_each_pair's_order": {"agree": 5, "disagree": 0, "too_close_to_tell": 1}, "mean_difference": -75.3, "mean_absolute_difference_as_percent_of_the_mean_size": 212.3, "mean_absolute_difference_in_changes_between_members_as_percent_of_their_mean_size": 50.6}}}, {"quantity": "the α-PbO₂-type phase's energy over the rutile one's, in meV per formula unit", "methods_and_checks": [{"for": ["n = 0"], "about": "DFT in VASP at 0 K, in small ordered cells, from structures that the learned potential PET-MAD proposed. Each functional has its own relaxations, but for HSE06, which is on the r²SCAN+rVV10 structures. Of the checks against measurements that bear on such cells, r²SCAN+rVV10 passed none and missed 1, as the members' records say. Every method here puts undoped anatase, brookite and α-PbO₂-type TiO₂ below rutile, though all three are measured to lie above it."}, {"for": ["n = 1 in 16 formula units, Ti₁₅YO₃₁F", "n = 1 in 8 formula units, Ti₇YO₁₅F", "n = 2 in 8 formula units, Ti₆Y₂O₁₄F₂"], "about": "DFT in VASP at 0 K, in small ordered cells, from structures that the learned potential PET-MAD proposed. Each functional has its own relaxations, but for HSE06, which is on the r²SCAN+rVV10 structures. Of the checks against measurements that bear on such cells, r²SCAN+rVV10 passed none and missed 1, as the members' records say. A doped cell is one arrangement in one shape of cell, either of which can decide the sign of a change. Every method here puts undoped anatase, brookite and α-PbO₂-type TiO₂ below rutile, though all three are measured to lie above it."}], "members": [{"member": "n = 0", "r²SCAN+rVV10": -26.6, "PBEsol": -22.4, "LDA": -28.5, "HSE06": -6.2}, {"member": "n = 1 in 16 formula units, Ti₁₅YO₃₁F", "r²SCAN+rVV10": -38.4, "PBEsol": -30.9, "LDA": -39.5, "HSE06": -17.3}, {"member": "n = 1 in 8 formula units, Ti₇YO₁₅F", "note": "The α-PbO₂-type cell is partly rebuilt, since its framework has 1 bond that the ideal phase lacks.", "r²SCAN+rVV10": -43.9, "PBEsol": -28.0, "LDA": -46.8, "HSE06": -11.6}, {"member": "n = 2 in 8 formula units, Ti₆Y₂O₁₄F₂", "note": "As the cell repeats, its added Y atoms form endless sheets of sites under 4.7 Å apart, with the arrangement that is lowest in r²SCAN+rVV10 and the LDA. The rutile cell ends in another form in PBEsol than in r²SCAN+rVV10 and the LDA, so their values are for different structures, in which some distances differ by about 1.8 Å or more, even at one volume. The rutile cell is partly rebuilt, since in PBEsol its framework has 2 bonds that the ideal phase lacks. The α-PbO₂-type cell is partly rebuilt, since its framework has 4 bonds that the ideal phase lacks.", "r²SCAN+rVV10": -197.6, "PBEsol": -167.4, "LDA": -208.4, "HSE06": -153.3}], "agreement": {"margin": 1.5, "all methods": {"on_each_member's_sign": {"agree": 4, "disagree": 0}, "on_each_pair's_order": {"agree": 5, "disagree": 1}}, "PBEsol against r²SCAN+rVV10": {"on_each_member's_sign": {"agree": 4, "disagree": 0}, "on_each_pair's_order": {"agree": 5, "disagree": 1}, "mean_difference": 14.4, "mean_absolute_difference_as_percent_of_the_mean_size": 18.9, "mean_absolute_difference_in_changes_between_members_as_percent_of_their_mean_size": 16.7}, "LDA against r²SCAN+rVV10": {"on_each_member's_sign": {"agree": 4, "disagree": 0}, "on_each_pair's_order": {"agree": 6, "disagree": 0}, "mean_difference": -4.18, "mean_absolute_difference_as_percent_of_the_mean_size": 5.4, "mean_absolute_difference_in_changes_between_members_as_percent_of_their_mean_size": 5.8}, "HSE06 against r²SCAN+rVV10": {"on_each_member's_sign": {"agree": 4, "disagree": 0}, "on_each_pair's_order": {"agree": 5, "disagree": 1}, "mean_difference": 29.5, "mean_absolute_difference_as_percent_of_the_mean_size": 38.5, "mean_absolute_difference_in_changes_between_members_as_percent_of_their_mean_size": 16.0}}}]}